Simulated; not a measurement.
{"formula": "RbAlP2O7", "space_group": "P-1", "property": "relaxed structure and formation energy", "method": {"name": "r²SCAN", "program": "dft", "known_error": "On oxides and halides in our tests, it missed measured formation enthalpies by 0.07 eV per atom and volumes by 1% on average. Its competing phases and elements may have used any of our builds. Put on one zero, their energies agreed within 0.13 meV per atom in nine of ten, but about one magnetic run in fifty ended in another state."}, "notes": ["A learned potential took the relaxation's first steps, and DFT finished it. No distortion of lower symmetry was looked for, except any that an order of spins or orbitals brings, so the crystal may be unstable against one.", "The hull is built from a list of measured and predicted phases of these elements, in the same method. Most of those were relaxed by a learned potential and then loosely by DFT, which in a few left the potential's cell as it was.", "A label such as Rb1 counts that element's sites, in the structure's order.", "The formation energy is relative to bcc Rb, fcc Al, black P (measured enthalpies usually start from red P or else from white P, which lies higher) and O₂ molecules.", "Our list of phases has no other structure of this formula, so none was compared.", "The gap in r²SCAN is typically 20 to 30% too narrow, by our tests."], "values": {"formation_energy_eV_per_atom": -2.712, "energy_above_hull_meV_per_atom": 0, "cohesive_energy_eV_per_atom": 5.53, "band_gap_eV": 6.12, "gap_is_direct": false, "least_direct_gap_eV": 6.22, "density_g_per_cm3": 3.38, "volume_Å3_per_atom": 12.81, "magnetic_order": "none", "dimensions_of_bonding": 3, "is_polar": false, "nearest_neighbours_Å": {"P–O": 1.5, "Al–O": 1.88, "Rb–O": 2.83}, "neighbours": {"Rb1": "10 O at 2.83 to 3.23 Å [2 more O at 3.76 Å]", "Rb2": "16 O (8 at 2.87 to 3.24 and 8 at 3.66 to 3.74 Å) [2 more O at 3.91 Å]", "Al": "6 O (2 at 1.88, 2 at 1.89 and 2 at 1.90 Å) [AlO₆ octahedron, angles 87 to 94°]", "P1 and P2": "4 O at 1.50 to 1.62 Å", "O1": "1 P at 1.51 Å, 1 Al at 1.88 Å (P–O–Al 144°) and 2 Rb at 2.87 and 3.23 Å", "O2, O6 and O7": "1 P at 1.50 to 1.51 Å, 1 Al at 1.88 to 1.90 Å (P–O–Al 150 to 160°) and 1 Rb at 2.86 to 3.05 Å", "O3": "2 P at 1.62 Å (125° apart) and 1 Rb at 3.24 Å", "O4": "1 P at 1.52 Å, 1 Al at 1.89 Å (P–O–Al 134°) and 2 Rb at 2.92 and 3.23 Å", "O5": "1 P at 1.52 Å, 1 Al at 1.89 Å (P–O–Al 133°) and 2 Rb at 2.83 and 3.74 Å"}, "shortest_distances_of_other_pairs_Å": {"Rb–P": 3.42, "Rb–Al": 3.73}, "lowest_mixture_of_other_formulas": [{"formula": "RbAl3P6O20", "space_group": "C222_1", "share_of_atoms": 0.545, "formation_energy_eV_per_atom": -2.68, "structure_is_from": "the Materials Project"}, {"formula": "Rb3Al2(PO4)3", "space_group": "Pnma", "share_of_atoms": 0.364, "formation_energy_eV_per_atom": -2.726, "structure_is_by_analogy": true}, {"formula": "RbPO3", "space_group": "P2_1/c", "share_of_atoms": 0.091, "formation_energy_eV_per_atom": -2.446, "structure_is_from": "the Materials Project"}], "energy_above_that_mixture_meV_per_atom": -36}, "structure": {"cell": {"a": 6.108, "b": 6.143, "c": 8.039, "alpha": 97.05, "beta": 101.93, "gamma": 103.85}, "sites": [["Rb", "1a", 0, 0, 0], ["Rb", "1b", 0, 0, 0.5], ["Al", "2i", 0.3695, 0.6753, 0.2345], ["P", "2i", 0.1887, 0.4772, 0.8153], ["P", "2i", 0.4902, 0.2321, 0.3321], ["O", "2i", 0.0654, 0.6477, 0.2608], ["O", "2i", 0.2414, 0.6203, 0.9919], ["O", "2i", 0.2498, 0.6518, 0.685], ["O", "2i", 0.3301, 0.3057, 0.8009], ["O", "2i", 0.3312, 0.3622, 0.2433], ["O", "2i", 0.4184, 0.9897, 0.2345], ["O", "2i", 0.4961, 0.7515, 0.4778]], "relaxed_in": "r²SCAN", "before_relaxation": {"source": "a guess, made by putting other elements into another crystal's structure, and relaxing or resizing it with learned potentials", "space_group": "P-1", "cell": {"a": 6.113, "b": 6.146, "c": 8.049, "alpha": 96.96, "beta": 102.09, "gamma": 103.89}, "sites": [["Rb", "1a", 0, 0, 0], ["Rb", "1b", 0, 0, 0.5], ["Al", "2i", 0.3705, 0.6763, 0.2348], ["P", "2i", 0.1877, 0.4766, 0.8148], ["P", "2i", 0.4916, 0.2322, 0.3323], ["O", "2i", 0.0666, 0.6483, 0.2616], ["O", "2i", 0.2408, 0.6192, 0.9915], ["O", "2i", 0.2482, 0.6511, 0.6841], ["O", "2i", 0.3287, 0.3052, 0.8005], ["O", "2i", 0.3327, 0.3631, 0.2446], ["O", "2i", 0.4206, 0.9906, 0.2331], ["O", "2i", 0.4967, 0.7539, 0.4781]]}}, "notes_on_the_results": {"notes": ["Through its 6 O, Al shares corners with 6 P. Through its 4 O, each P shares corners with 3 Al and 1 P (P–O–P 125°). That count leaves out Rb.", "The relaxed crystal is itself among the listed phases, one built by analogy with a form of RbAlAs₂O₇.", "No moments survive from a start with parallel spins.", "The band gap is indirect, from a point near k = (0.22, −0.03, 0.34) to Γ. The least direct gap lies at Γ. Here k is in the reciprocal axes of the conventional cell."]}, "run_times": {"relaxation_and_ground_state": ["The learned potential PET-MAD, first guess at the structure, which DFT may not use (22 atoms): 13 s on 4 vCPUs (Intel Xeon).", "r²SCAN single point, 2 runs (22 atoms): 14 s (144 k-points) and 19 s (40 k-points, spin-polarised) on 16 vCPUs.", "r²SCAN relaxation (22 atoms, 40 k-points, 6 steps): 9 s on 16 vCPUs (AMD EPYC).", "r²SCAN single point with band energies, 3 runs (22 atoms, 40 k-points): from 10 s (bands at 38 k-points) to 25 s (bands at 143 k-points) on 16 vCPUs, summing to 45 s.", "Together these used 24 vCPU-minutes."]}}